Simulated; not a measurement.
{"formula": "SrPd2P2", "space_group": "I4/mmm", "property": "surface energy and work function", "of": {"face": "(1 0 1)", "termination": "P, with Pd at 0.53 Å beneath it as cut"}, "method": {"name": "r²SCAN on a slab", "program": "dft", "known_error": "In our r²SCAN tests, work functions were 0.2 eV too low on average and up to 0.7 (37 faces of 16 crystals), and five elements' mean surface energies within 21% of measurement; compounds' are untested."}, "notes": ["The surface stress is rough: in our test on one face of a metal, it went from 0.8 to 1.9 N/m with the mesh and the thickness.", "The slab is bare and stoichiometric. A learned potential (PET-OMat) chose its cut and starting positions, from which r²SCAN relaxed it. A reconstruction may have been missed, and no other thickness was tried."], "caution": "The crystal's structure or ground state is in some doubt; see the notes after the results.", "values": {"surface_energy_J_per_m2": 0.98, "work_function_eV": 4.64, "tensile_surface_stress_averaged_over_directions_N_per_m": 0.0, "outer_atoms_move_out_from_slab_middle_A": {"P": -0.1}}, "structure": {"cell": {"a": 4.25, "c": 9.768}, "sites": [["Sr", "2a", 0, 0, 0], ["Pd", "4d", 0, 0.5, 0.25], ["P", "4e", 0, 0, 0.3862]], "relaxed_in": "r²SCAN", "starting_structure": "a measured one from the Crystallography Open Database", "slab": {"atoms": 20, "thickness_A": 15.6, "surface_cell": {"a": 4.25, "b": 5.73, "gamma": 111.7}}}, "ground_state": {"method": "r²SCAN", "program": "dft", "energy_above_hull_meV_per_atom": 6, "magnetic_order": "none"}, "notes_on_the_results": {"notes": ["The cut breaks 17.7 Sr–P (3.20 Å), 8.8 Pd–P (2.51 Å), 8.8 Pd–Pd (3.00 Å), 8.8 Sr–Pd (3.24 Å) and 4.4 P–P (2.22 Å) bonds per nm², for the two new faces together.", "Another cut of this face gives 0.94 J/m².", "The remaining notes are on the crystal's structure and ground state.", "Learned potentials relaxed some other structures of this formula and put them higher, and DFT didn't calculate them, so one may still be lower."]}, "run_times": {"this_property": ["The learned potential PET-OMat, first guess at the structure, which DFT may not use (5 atoms): 8 s on 4 vCPUs (AMD EPYC).", "The learned potential PET-OMat, screening and relaxations of candidate slabs, 3 runs (at most 112 atoms): from 25 s (1 face) to 3.5 min (12 faces) on 16 vCPUs, summing to 4.4 min.", "r²SCAN relaxation in a fixed cell, 4 runs (cell with vacuum): from 23 s (20 atoms, 81 k-points, 5 steps) to 92 s (40 atoms, 35 k-points, 9 steps) on 16 vCPUs (AMD EPYC), summing to 3.3 min.", "r²SCAN single point, 6 runs: from 18 s (10 atoms, 1,134 k-points) to 79 s (40 atoms, 70 k-points, cell with vacuum) on 16 vCPUs (AMD EPYC), summing to 4.3 min.", "r²SCAN single point, 2 runs (5 atoms): 40 s (2,873 k-points) and 59 s (2,340 k-points) on 4 vCPUs (AMD EPYC).", "Together these used 3.3 vCPU-hours.", "These runs were for 4 cuts of its faces together."]}}